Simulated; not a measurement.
{"formula": "In2TeO6", "space_group": "P321", "property": "phonon spectrum", "method": {"name": "harmonic phonons by finite displacements in r²SCAN", "program": "The DFT code for the forces and phonopy 4.13 for the interpolation, with our own scripts for the force constants and sums", "known_error": "In our tests of r²SCAN on insulators without moments, the highest optical frequency at Γ, without any longitudinal shift, was typically 1.3% from the measured one (91 crystals) and the entropy at 298 K 1.2% (62), with nine in ten within about 6 and 4%, but one soft polar mode was 30% too low."}, "notes": ["The force constants are from frozen waves at 4 distinct wavevectors, on a superlattice that is at least 9 Å across.", "The LO–TO splitting is from Born charges and ε∞ found by perturbation theory with r²SCAN.", "On a superlattice under 10 Å across the displacements may be off by 5% or more, since it has few of the long waves on which they rest.", "The sums over the modes are given whether or not the crystal survives to each temperature, and leave out anharmonicity and thermal expansion.", "An instability between the calculated wavevectors could be missed, as could a weak one to a uniform strain.", "The Debye temperature is that of a Debye spectrum with the same mean frequency, and can lie far from the usual one, which rests on the sound waves.", "The dispersion's lines are in the reciprocal axes of the conventional cell, and run from Γ up to the wave that doubles the primitive cell. A point with * is interpolated, which is least sure for the lowest branches, and can make a real mode imaginary. At ζ = 0 the longitudinal modes have their shift for that direction. On a superlattice under 10 Å across, a low mode with * can be off by half or more, as one was in our test of HfVGe.", "The values leave out spin–orbit coupling.", "The remaining notes are on the crystal's structure and ground state.", "The gap of an oxide of Zn, Cd, In or tetravalent Sn in r²SCAN is often half the real one."], "structure": {"cell": {"a": 8.923, "c": 4.845}, "sites": [["In", "3e", 0.3698, 0, 0], ["In", "3f", 0.7065, 0, 0.5], ["Te", "1a", 0, 0, 0], ["Te", "2d", "1/3", "2/3", 0.4913], ["O", "6g", 0.0864, 0.2059, 0.2194], ["O", "6g", 0.1285, 0.5887, 0.2677], ["O", "6g", 0.2206, 0.46, 0.7148]], "relaxed_in": "r²SCAN", "starting_structure": "a calculated one from the Materials Project"}, "values": {"has_imaginary_modes": false, "highest_frequency_cm-1": 769, "optical_frequencies_at_gamma_cm-1": [101, 101, 102, 112, 112, 114, 115, 124, 132, 142, 142, 148, 148, 150, 174, 174, 181, 181, 199, 199, 212, 213, 213, 213, 252, 252, 265, 265, 266, 277, 277, 306, 309, 309, 310, 312, 312, 320, 334, 352, 352, 372, 423, 425, 449, 449, 457, 457, 461, 472, 472, 501, 501, 531, 531, 536, 544, 564, 564, 576, 602, 602, 617, 620, 638, 638, 653, 653, 657, 677, 677, 705, 705, 721, 721, 739, 739, 769], "frequencies_at_zone_boundary_cm-1": {"M": [63, 67, 69, 74, 94, 103, 117, 119, 125, 127, 130, 136, 138, 145, 147, 152, 156, 158, 165, 167, 181, 183, 195, 209, 214, 222, 222, 245, 257, 269, 270, 274, 274, 286, 294, 311, 311, 312, 316, 325, 329, 332, 352, 360, 360, 428, 434, 436, 456, 457, 466, 471, 475, 476, 504, 523, 529, 536, 549, 556, 557, 566, 597, 607, 620, 621, 624, 630, 631, 655, 665, 668, 670, 695, 704, 719, 721, 722, 743, 755, 769], "L": [81, 82, 87, 98, 108, 111, 117, 118, 126, 127, 129, 133, 142, 143, 147, 161, 164, 171, 181, 186, 188, 199, 200, 203, 208, 218, 220, 233, 237, 244, 253, 259, 260, 290, 302, 309, 315, 319, 321, 329, 331, 339, 345, 353, 362, 439, 440, 441, 446, 452, 453, 487, 488, 489, 506, 511, 514, 530, 536, 541, 543, 550, 560, 597, 599, 607, 628, 639, 648, 657, 658, 665, 702, 703, 705, 706, 720, 724, 743, 745, 768], "A": [89, 89, 91, 109, 109, 110, 110, 114, 130, 130, 133, 133, 134, 149, 153, 153, 160, 163, 175, 175, 180, 196, 199, 206, 206, 214, 214, 238, 238, 247, 247, 273, 273, 280, 295, 305, 316, 316, 323, 331, 331, 335, 355, 360, 360, 419, 419, 453, 453, 460, 460, 482, 484, 492, 504, 504, 517, 526, 526, 541, 545, 556, 556, 599, 599, 616, 626, 626, 655, 655, 664, 664, 697, 699, 706, 706, 725, 727, 743, 743, 769]}, "dispersion_cm-1": {"(ζ, 0, 0)": {"ζ = 0": [0, 0, 0, 101, 101, 102, 112, 114, 114, 115, 124, 132, 142, 143, 148, 149, 150, 174, 174, 181, 183, 199, 204, 212, 213, 213, 225, 252, 253, 265, 266, 266, 277, 283, 306, 309, 309, 310, 312, 320, 325, 334, 352, 357, 372, 423, 425, 449, 451, 457, 461, 471, 472, 481, 501, 520, 531, 536, 544, 546, 564, 576, 595, 602, 617, 620, 623, 638, 638, 653, 657, 676, 677, 695, 705, 713, 721, 721, 739, 757, 769], "ζ = 1/4*": [35, 36, 66, 90, 96, 97, 109, 118, 120, 122, 129, 133, 136, 138, 148, 154, 157, 166, 172, 180, 182, 189, 200, 209, 214, 215, 225, 248, 252, 267, 269, 274, 277, 279, 301, 309, 311, 312, 314, 323, 326, 333, 352, 357, 368, 425, 427, 446, 453, 455, 466, 469, 473, 480, 503, 521, 530, 537, 546, 549, 565, 568, 600, 603, 618, 621, 623, 634, 635, 654, 660, 672, 674, 694, 705, 716, 721, 721, 741, 756, 769], "ζ = 1/2": [63, 67, 69, 74, 94, 103, 117, 119, 125, 127, 130, 136, 138, 145, 147, 152, 156, 158, 165, 167, 181, 183, 195, 209, 214, 222, 222, 245, 257, 269, 270, 274, 274, 286, 294, 311, 311, 312, 316, 325, 329, 332, 352, 360, 360, 428, 434, 436, 456, 457, 466, 471, 475, 476, 504, 523, 529, 536, 549, 556, 557, 566, 597, 607, 620, 621, 624, 630, 631, 655, 665, 668, 670, 695, 704, 719, 721, 722, 743, 755, 769]}, "(ζ, ζ, 0)": {"ζ = 0": [0, 0, 0, 101, 101, 102, 112, 114, 114, 115, 124, 132, 142, 143, 148, 149, 150, 174, 174, 181, 183, 199, 204, 212, 213, 213, 225, 252, 253, 265, 266, 266, 277, 283, 306, 309, 309, 310, 312, 320, 325, 334, 352, 357, 372, 423, 425, 449, 451, 457, 461, 471, 472, 481, 501, 520, 531, 536, 544, 546, 564, 576, 595, 602, 617, 620, 623, 638, 638, 653, 657, 676, 677, 695, 705, 713, 721, 721, 739, 757, 769], "ζ = 1/3*": [69, 76, 77, 77, 84, 84, 125, 125, 128, 131, 131, 132, 144, 145, 145, 157, 159, 160, 160, 166, 166, 184, 184, 212, 220, 221, 221, 254, 254, 262, 269, 276, 276, 290, 290, 311, 311, 311, 317, 328, 328, 331, 357, 357, 359, 433, 433, 434, 458, 458, 467, 468, 476, 476, 505, 525, 525, 546, 546, 554, 561, 561, 598, 608, 620, 620, 626, 630, 630, 653, 665, 665, 672, 699, 699, 719, 721, 721, 750, 750, 769], "ζ = 1/2": [63, 67, 69, 74, 94, 103, 117, 119, 125, 127, 130, 136, 138, 145, 147, 152, 156, 158, 165, 167, 181, 183, 195, 209, 214, 222, 222, 245, 257, 269, 270, 274, 274, 286, 294, 311, 311, 312, 316, 325, 329, 332, 352, 360, 360, 428, 434, 436, 456, 457, 466, 471, 475, 476, 504, 523, 529, 536, 549, 556, 557, 566, 597, 607, 620, 621, 624, 630, 631, 655, 665, 668, 670, 695, 704, 719, 721, 722, 743, 755, 769]}, "(0, 0, ζ)": {"ζ = 0": [0, 0, 0, 101, 101, 102, 112, 112, 114, 115, 124, 138, 142, 142, 148, 148, 174, 174, 176, 181, 181, 199, 199, 213, 213, 213, 219, 252, 252, 265, 265, 266, 277, 277, 306, 309, 309, 312, 312, 320, 321, 335, 352, 352, 372, 423, 425, 449, 449, 457, 457, 472, 472, 501, 501, 506, 531, 531, 541, 544, 564, 564, 576, 602, 602, 617, 638, 638, 647, 653, 653, 677, 677, 705, 705, 715, 721, 739, 739, 744, 769], "ζ = 1/4*": [56, 57, 92, 99, 100, 101, 112, 114, 120, 127, 131, 133, 140, 142, 150, 152, 157, 168, 178, 178, 184, 192, 203, 206, 210, 211, 228, 242, 246, 259, 261, 267, 276, 280, 294, 308, 313, 314, 318, 325, 330, 331, 342, 364, 367, 430, 433, 446, 454, 459, 459, 464, 469, 501, 502, 507, 528, 533, 533, 538, 558, 562, 566, 592, 600, 616, 617, 643, 651, 661, 668, 669, 685, 688, 710, 717, 723, 727, 738, 751, 769], "ζ = 1/2": [89, 89, 91, 109, 109, 110, 110, 114, 130, 130, 133, 133, 134, 149, 153, 153, 160, 163, 175, 175, 180, 196, 199, 206, 206, 214, 214, 238, 238, 247, 247, 273, 273, 280, 295, 305, 316, 316, 323, 331, 331, 335, 355, 360, 360, 419, 419, 453, 453, 460, 460, 482, 484, 492, 504, 504, 517, 526, 526, 541, 545, 556, 556, 599, 599, 616, 626, 626, 655, 655, 664, 664, 697, 699, 706, 706, 725, 727, 743, 743, 769]}}, "density_of_states": {"bin_width_cm-1": 40, "percent_of_modes": [0, 2, 7, 11, 8, 6, 7, 7, 6, 1, 2, 8, 4, 7, 3, 5, 5, 5, 5, 1]}, "mean_frequency_cm-1": 377, "mean_frequency_by_element_cm-1": {"In": 171, "Te": 262, "O": 466}, "debye_temperature_of_the_mean_frequency_K": 724, "widest_gap_cm-1": 47, "branch_groups": [{"branches": 45, "range_cm-1": [0, 372], "kinetic_energy_percent": {"O": 45, "In": 39, "Te": 16}}, {"branches": 35, "range_cm-1": [419, 758], "kinetic_energy_percent": {"O": 94}}, {"branches": 1, "range_cm-1": [768, 769], "kinetic_energy_percent": {"O": 98}}], "zero_point_energy_meV_per_atom": 70.2, "vibrational_free_energy_meV_per_atom": {"50 K": 70, "100 K": 69, "200 K": 60, "298 K": 44, "600 K": -39, "1000 K": -204}, "vibrational_entropy_J_per_K_mol_atoms": {"50 K": 1.1, "100 K": 4.5, "200 K": 12.0, "298 K": 18.6, "600 K": 33.4, "1000 K": 45.4}, "isochoric_heat_capacity_J_per_K_mol_atoms": {"50 K": 2.7, "100 K": 7.5, "200 K": 14.5, "298 K": 18.5, "600 K": 22.9, "1000 K": 24.2}, "isochoric_specific_heat_at_298_K_J_per_g_K": 0.368, "mean_on_site_force_constant_N_per_m": {"In": 253, "Te": 745, "O": 237}, "rms_displacement_along_one_axis_at_298_K_Å": {"In": 0.065, "Te": 0.056, "O": 0.079}, "rms_displacement_along_one_axis_at_0_K_Å": {"In": 0.033, "Te": 0.028, "O": 0.054}, "rms_displacement_by_axis_at_298_K_Å": {"In": {"c": 0.066, "perpendicular to c": 0.064}, "Te": {"c": 0.06, "perpendicular to c": 0.054}, "O": {"c": 0.083, "perpendicular to c": 0.077}}}, "ground_state": {"method": "r²SCAN", "program": "dft", "energy_above_hull_meV_per_atom": 0, "magnetic_order": "none"}, "notes_on_the_results": {"notes": ["The optical frequencies at Γ are without the shift of the longitudinal modes, which takes none above the highest.", "The zone's boundary is listed only where a wave doubles the cell. The softest mode there has 57% of its kinetic energy on In, 26% on Te and 18% on O. In moves furthest.", "The remaining notes are on the crystal's structure and ground state.", "An estimate puts this formula's other structure higher. It rests on a stored DFT result in the DFT code's r²SCAN+rVV10, shifted by a fit to the scale of the DFT code's r²SCAN. Only the shift depends on a structure that a learned potential relaxed."]}, "run_times": {"this_property": ["r²SCAN single point (27 atoms, 96 k-points): 45 s on 4 vCPUs (AMD EPYC).", "r²SCAN single point, 127 runs: from 17 s (27 atoms, 96 k-points) to 78 s (54 atoms, 48 k-points) on 16 vCPUs (AMD EPYC), summing to 93 min.", "r²SCAN DFPT permittivity and Born charges with their ground state (27 atoms, 45 k-points, further k-points of its own for the field's response): 1.7 min on 16 vCPUs (AMD EPYC).", "phonopy, phonon spectrum and thermal properties from given force constants (27 atoms): 19 s on 4 vCPUs (Intel Xeon).", "phonopy, phonon density of states from given force constants (27 atoms): 8 s on 4 vCPUs (Intel Xeon).", "phonopy, phonon dispersion from given force constants (27 atoms): 2 s on 4 vCPUs (Intel Xeon).", "Together these used 25 vCPU-hours."]}}